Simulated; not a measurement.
{"formula": "Ag3TaTe4", "space_group": "P-43m", "property": "band gap under pressure", "method": {"name": "r²SCAN+rVV10, from cells of slightly less and more volume with the shape and atoms relaxed, at 0 K", "program": "dft", "known_error": "In our tests of r²SCAN on nine mostly stiff crystals without moments, the gap's dE/d ln V was on average 1.0 eV from the measured one and its dE/dP 7 meV per GPa, though a soft crystal's error per GPa can be many times that."}, "notes": ["The slopes leave out spin–orbit coupling, which can change them.", "The remaining notes are on the crystal's structure and ground state.", "r²SCAN+rVV10 puts Cu's and Ag's filled d levels too high, so such a compound's gap is typically 0.6 to 1.1 eV too narrow, and can close.", "With spin–orbit coupling a gap in r²SCAN+rVV10 is usually too narrow, so it needn't be nearer the real one than the gap without."], "caution": "Some of these results are doubtful; see the notes after them.", "structure": {"cell": {"a": 6.353}, "sites": [["Ag", "3c", 0, 0.5, 0.5], ["Ta", "1b", 0.5, 0.5, 0.5], ["Te", "4e", 0.2548, 0.2548, 0.2548]], "relaxed_in": "r²SCAN+rVV10", "starting_structure": "a calculated one from the Alexandria database"}, "values": {"gap_slope_with_pressure_meV_per_GPa": -31.7, "gap_slope_with_log_volume_eV": 0.71, "least_direct_gap_slope_with_log_volume_eV": 0.5, "hydrostatic_bulk_modulus_GPa": 22.4}, "ground_state": {"method": "r²SCAN+rVV10", "program": "dft", "energy_above_hull_meV_per_atom": 0, "band_gap_eV": 1.43, "band_gap_with_spin_orbit_eV": 1.31, "magnetic_order": "none"}, "notes_on_the_results": {"notes": ["With 2% less and more volume (steps of 0.02 in ln V), and the shape and atoms relaxed, the pressure changes by +0.46 and −0.44 GPa, which is a bulk modulus of 22.4 GPa.", "The r²SCAN+rVV10 gap changes by −16 meV when squeezed and by +13 meV when stretched, so dE/d ln V is 0.71 eV and dE/dP is −31.7 meV per GPa.", "The least direct gap changes by −11 meV when squeezed and by +9 meV when stretched, so its dE/d ln V is 0.50 eV and its dE/dP is −22.2 meV per GPa.", "A slope of under 1 eV in the volume is within the method's error, so even its sign is unsure."]}, "run_times": {"this_property": ["r²SCAN+rVV10 relaxation in a fixed cell, 3 runs (8 atoms, 256 k-points): from 6 s (1 step) to 11 s (3 steps) on 16 vCPUs (AMD EPYC), summing to 27 s.", "r²SCAN+rVV10 single point with band energies, 3 runs (8 atoms, bands at 27 k-points): from 14 s to 16 s (both of those: 32 k-points) on 4 vCPUs (AMD EPYC), summing to 45 s.", "Together these used 10 vCPU-minutes."]}}